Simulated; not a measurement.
{"formula": "Ta2NiRu5B2", "space_group": "P4/mbm", "property": "magnetic ground state among collinear orders", "method": {"name": "r²SCAN", "program": "dft", "known_error": "On metals of V to Ni other than oxides and halides in our tests, it told rightly whether a magnet has a net moment or is an antiferromagnet in 82 of 96, made strong magnets' net moments 14% too large on average, and gave moments to 13 of 22 that have no magnetic order. Its competing phases and elements may have used any of our builds. Put on one zero, their energies agreed within 0.13 meV per atom in nine of ten, but about one magnetic run in fifty ended in another state."}, "notes": ["The moments are spins alone, and a site's is that within a sphere whose radius is about 0.4 of its atom's shortest bond.", "The values with spin–orbit coupling rest on a further run, with no atom moved and the spins started along c. All the others leave it out.", "Plain r²SCAN's moments in the antiferromagnetic metals that we tested were about right where the measured ones are large, but 1 to 2 μB too high where those are about 2 μB or less. Plain r²SCAN also gives moments, small or large, to many metals that have no magnetic order."], "caution": "Some of these results are doubtful; see the notes after them.", "values": {"magnetic_order": "antiferromagnetic", "kind_of_order_is_decided_in_this_method": true, "net_moment_μB_per_formula_unit": 0.0, "site_moments_μB": {"Ni": [0.72, -0.72]}, "with_spin_orbit": {"sizes_of_spin_moments_μB": {"Ni": 0.72}}, "without_it_on_the_same_k_points": {"sizes_of_spin_moments_μB": {"Ni": 0.73}}, "list_of_orders": [{"order": "the ground state's order (spins opposed in all of the Ni–Ni pairs at 2.99 Å and all at 6.47 Å)", "energy_meV_per_magnetic_atom": -14.2}, {"order": "spins opposed in none of the Ni–Ni pairs at 2.99 Å and all at 6.47 Å", "energy_meV_per_magnetic_atom": -12.9}, {"order": "spins opposed in none of the Ni–Ni pairs at 2.99 Å and half at 6.47 Å", "energy_meV_per_magnetic_atom": -8.8}, {"order": "parallel spins", "energy_meV_per_magnetic_atom": 0}]}, "structure": {"cell": {"a": 9.147, "c": 2.99}, "sites": [["Ta", "4g", 0.1771, 0.6771, 0], ["Ni", "2a", 0, 0, 0], ["Ru", "2c", 0, 0.5, 0.5], ["Ru", "8j", 0.0727, 0.2123, 0.5], ["B", "4g", 0.3744, 0.8744, 0]], "relaxed_in": "r²SCAN", "starting_structure": "a calculated one from the Alexandria database"}, "ground_state": {"method": "r²SCAN", "program": "dft", "energy_above_hull_meV_per_atom": 21}, "notes_on_the_results": {"notes": ["By their coarse meshes of k-points, the list's energies can be several meV off.", "Spins are opposed in all of the Ni–Ni pairs at 2.99 Å.", "This is the lowest state found from nine collinear starts. The list's distances and energies, per Ni, are from rougher runs with fewer k-points, on the structure relaxed from parallel spins. With the full k-points, and relaxed only where that promised a gain, this state lies 8.3 meV per Ni below parallel spins. Relaxing this order promised next to no gain, so its structure is the one to which the parallel start relaxed. The list leaves out further states, from +3.9 up."]}}